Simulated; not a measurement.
{"fragment": "MoH2Cp2", "formula": "MoC10H12", "covered_by": "O*, 20 in the cell, or 11.4 a nm²", "abbreviations": {"Cp": "cyclopentadienyl, C5H5"}, "face": "Mo(110)", "about": "Part of a network of reactions for the thermal atomic layer deposition of Mo on itself. The slab was cut from the crystal at rev-vdW-DF2's lattice (a = 3.149 Å), and is 6.7 Å thick, with its lowest 50% of atoms held. In rev-vdW-DF2's tests of this slab with Cl, CO and an adatom, a finer k-mesh than the energies' moved an energy of adsorption by up to 0.03 eV (1.5%), a wider cell (where the site was the same) by 0.02 eV (0.8%), and more held layers by 0.02 eV (0.9%), where the percentages are of those energies' mean size. ", "method": "Plane-wave PAW DFT in our DFT code. rev-vdW-DF2 made the structures and vibrations, from starts that learned potentials proposed, and r²SCAN+rVV10, optB88-vdW and RPBE are single points on those structures. optB88-vdW is close kin to rev-vdW-DF2, so their agreement shows little. RPBE has no dispersion, so it binds large fragments too weakly, to the slab and to each other. A star marks what is adsorbed. Energies are electronic, with no zero-point energy unless they say so. PET-MAD ran with D3 dispersion. The slab is Mo100, with its lowest 50 atoms held, in a cell of 1.75 nm² by 27.5 Å, with a dipole correction. Its k-mesh is 2×2 shifted for structures and 3×3 for energies, which are extrapolated from a Gaussian smearing of 0.2 eV. Each energy had a search for lower electronic states. rev-vdW-DF2's also tested for a magnet, and the other methods have spin only where it found one. In a bond or a structure the slab's atoms are marked (s) and the layer's (l), and z is from the slab's highest atom under the layer alone. Atoms count as bonded within 1.22 times the sum of their covalent radii plus 0.1 Å, and hollows of different stacking aren't told apart. Wavenumbers are with the slab held still, so by the reduced mass the stretch of a bond to one of its atoms is too low, by up to about half where that atom is much the lighter. The layer is held still too, so the stretch of a heavy atom's bond to one of its light atoms can be several times too low. The layer's copies are spectators, and whatever the equation names is added to them. Every structure has that same count, which stay whole on the slab but are arranged anew, and its energy is taken against the layer alone, as its own search arranged it, which needn't be the lowest way. What is added can squeeze the spectators into the rest of a small cell, which can cost more than on a wide face at this coverage. Only a metal atom that is added, bare or in a complex, may bond to spectators, and not if one of its ligands is their like. Any other bond to one counts as another species, and so as another step. Whether such a layer would form, or last at a process's temperature, isn't tested here.", "the_layer_alone_in_rev-vdW-DF2": {"copies_by_their_bonds": {"O to 3 Mo": 16, "O to 4 Mo": 4}}, "known_errors": ["Against 9 binding energies of H, O and small molecules on Ru, Rh and Ir, derived from measurements, the mean absolute error was 0.33 eV (29% of the mean size) in rev-vdW-DF2, 0.49 (43%) in r²SCAN+rVV10, 0.33 (29%) in optB88-vdW and 0.29 (25%) in RPBE. In rev-vdW-DF2, all of them were too strong. RPBE's error is mostly that of NH₃ and two alkanes, which it binds too weakly or not at all. In rev-vdW-DF2, 7 differences between them of over 0.2 eV (0.61 on average) were 25% off, and 100% had the right sign. So rev-vdW-DF2 missed our pass mark (0.2 eV and 25%, with differences under 50% off and 85% right in sign). Trends between faces are barely tested. No measured case had a halogen, a precursor or a large ligand, or was on Mo or a compound.", "In all 26 whole reactions that were checked against tabulated enthalpies (of metal halides, carbonyls and RuO₄), all four methods put the way from the gaseous precursor to the film too far uphill, by a mean 1.6 to 1.9 eV a molecule (47% to 57% of the mean size). Their spread doesn't show this error, and how it's shared among the steps is unknown.", "That check is of clean faces. Among spectators only two values were checked, water's binding among O on Ru and CO's barrier to burning among O on Rh (with 0.44 of a layer, against the measured 0.5), and the mean absolute error was 0.18 eV (20% of the mean size) in rev-vdW-DF2, 0.33 (37%) in r²SCAN+rVV10, 0.18 (21%) in optB88-vdW and 0.27 (30%) in RPBE. These are too few for a pass.", "A lower arrangement may exist. A fragment that is no step's reactant has seldom had such a start.", "Of 161 random states and tops on covered faces, a search twice as long from another seed found one lower by over 0.1 eV for 29 (18%), by 1.12 eV at most, and only a higher one for 25. It found one for 1 of the 2 that had none.", "In 14 random cases with no spin in the narrower cells, VASP's r²SCAN+rVV10 gave the saddles' heights over their two ends within 0.008 eV of this program's on average (1.0% of their mean size), and 0.04 eV at worst."], "search": "The learned potential PET-MAD relaxed 56 starts, and then 32 changes to the lowest. The starts brought the free molecule down onto the layer or into a hole in it, or took its poses from the clean face, so a lower form may lie behind a barrier. One more had DFT's state on the clean face, held while the spectators settled. Some were set aside, as it broke up (1 start). Another learned potential relaxed the lowest again. DFT relaxed 7 of the proposed structures. The given state is from one that was taken from the path of a step.", "reaction": "MoH2Cp2(g) → MoH2Cp2*", "its_energy_eV": {"covered": {"rev-vdW-DF2": -2.33, "r²SCAN+rVV10": -2.68, "optB88-vdW": -2.22, "RPBE": 0.25, "range": "2.93 eV, 157% of their mean size (0.46 eV without RPBE)", "signs": "differ, but only by RPBE's"}, "clean": {"rev-vdW-DF2": -4.62, "r²SCAN+rVV10": -5.03, "optB88-vdW": -4.42, "RPBE": -2.34}}, "rise_from_the_clean_face_eV": {"rev-vdW-DF2": 2.29, "r²SCAN+rVV10": 2.34, "optB88-vdW": 2.2, "RPBE": 2.59, "range": "0.39 eV, 17% of their mean size (0.14 eV without RPBE)", "signs": "agree"}, "entrance": "PET-MAD pressed the molecule through the layer onto the slab and lifted it off in several ways, and DFT relaxed only the highest point of the lowest one or two, with the height of its centre held and springs that keep its bonds from stretching far, which can raise it. A point whose layer then moved by over 0.8 Å is passed over, so the easiest way in may be lower. It lay 3.9 Å from the slab, and at -0.93 eV against the free molecule in rev-vdW-DF2. So no clear barrier over the gas was seen, but the potential may hide one further in.", "in_rev-vdW-DF2": {"bonded": "Mo to 4 Mo; C to 1 Mo (×4); C to 2 Mo; H to 1 Mo; H to 2 Mo; Mo to a spectator's O", "bonded_on_the_clean_face": "Mo to 4 Mo; C to 2 Mo (×4); C to 1 Mo; H to 1 Mo (×2)", "bonds_to_the_slab_Å": {"Mo1–Mo(s)": [2.84, 2.85, 3.04, 3.42], "C12–Mo(s)": [2.3], "C14–Mo(s)": [2.36], "C16–Mo(s)": [2.57], "C18–Mo(s)": [2.22], "C20–Mo(s)": [2.44, 2.52], "H22–Mo(s)": [2.03], "H23–Mo(s)": [1.9, 1.91]}, "own_bonds_Å": {"Mo1–C2": 2.28, "Mo1–C4": 2.36, "C2–C4": 1.44, "Mo1–C6": 2.38, "C4–C6": 1.41, "Mo1–C8": 2.33, "C6–C8": 1.42, "Mo1–C10": 2.27, "C2–C10": 1.43, "C8–C10": 1.44, "Mo1–C12": 2.32, "Mo1–H13": 2.01, "C12–C14": 1.48, "C14–C16": 1.42, "C16–C18": 1.46, "C12–C20": 1.49, "C18–C20": 1.46, "Mo1–H22": 1.7, "Mo1–H23": 1.76}, "bader_charge_e": -0.17, "bader_charges_e": {"Mo1": 1.27, "C2": -0.13, "C4": -0.09, "C6": -0.1, "C8": -0.14, "C10": -0.14, "C12": -0.32, "C14": -0.15, "C16": -0.16, "C18": -0.21, "C20": -0.25}, "work_function_eV": {"the_layer_alone": 6.07, "with_it": 4.87}, "wavenumbers_cm-1": "56 65 92 123 135 152 187 206 223 247 273 335 352 355 363 533 571 585 590 632 715 742 752 759 779 811 818 824 838 843 856 878 897 900 922 937 939 966 981 988 1002 1039 1048 1052 1073 1105 1116 1140 1229 1245 1264 1319 1340 1351 1354 1406 1419 1789 1871 2553 3058 3072 3099 3116 3124 3138 3141 3152 3168", "to_the_nearest_spectators_Å": ["Mo1–O(l) 2.11", "H22–O(l) 2.11", "H23–O(l) 2.14"], "structure_Å": "Mo1 0.00 0.00 2.33; C2 -1.32 1.25 3.71; H3 -1.71 2.21 3.38; C4 -1.99 -0.02 3.59; H5 -2.95 -0.18 3.12; C6 -1.15 -1.02 4.15; H7 -1.35 -2.08 4.13; C8 0.03 -0.39 4.63; H9 0.84 -0.89 5.15; C10 -0.07 1.02 4.36; H11 0.65 1.78 4.65; C12 2.31 -0.19 2.24; H13 1.75 -0.48 3.19; C14 3.16 1.03 2.29; H15 2.82 1.97 2.72; C16 4.52 0.64 2.17; H17 5.36 1.27 2.47; C18 4.61 -0.81 2.05; H19 5.41 -1.39 2.51; C20 3.24 -1.32 1.98; H21 3.01 -2.33 2.32; H22 0.59 1.56 2.01; H23 -1.38 0.33 1.29; Mo(s) -1.95 1.65 0.06; Mo(s) -1.14 -0.99 -0.08; Mo(s) 0.85 1.76 0.00; Mo(s) 1.64 -0.75 0.12; Mo(s) 3.52 1.71 0.06; Mo(s) 4.34 -0.89 -0.16; O(l) 0.20 -1.80 1.26; O(l) 1.18 3.41 1.17; O(l) -3.46 0.81 1.16"}, "doubts": ["Some of these results are doubtful; see the notes after them."], "notes_on_the_results": {"doubts": ["MoH2Cp2* has a ring that lies on the surface, and holds its Mo by only one carbon, so it's well on the way to splitting.", "MoH2Cp2* on the clean face has a ring that lies on the slab, and holds its Mo by only one carbon, so it's well on the way to splitting.", "In rev-vdW-DF2 2 of 5 starts of MoH2Cp2* on the clean face didn't stay as they were. The lowest of those became MoH2(cyclo[CCHCHCHCH])(Cp)* + H*, 0.69 eV below the given state, which may be short-lived.", "On PET-MAD 19 of 64 starts of MoH2Cp2* on the clean face broke up, so it may split as it lands. Its state is only the lowest that stayed whole."]}, "run_times": ["a search for a fragment's layers with the learned potential PET-MAD (137 atoms): 3,365 s on 16 vCPUs (AMD EPYC).", "anneals by molecular dynamics, and relaxations with a learned potential, and not DFT (120 atoms): 127 s on one shared H100.", "relaxations with a learned potential, and not DFT, 2 runs (120 to 143 atoms): 2 to 4 s each on one shared H100.", "rev-vdW-DF2 relaxation of a slab in our DFT code, 11 runs (120 to 143 atoms): 97 to 2,343 s each on 16 vCPUs (AMD EPYC, Intel Xeon).", "rev-vdW-DF2 single point on a slab in our DFT code, with a search for lower electronic states, 3 runs (120 atoms): 64 to 420 s each on 16 vCPUs (AMD EPYC).", "a search for a fragment's poses with the learned potential PET-MAD (123 atoms): 732 s on 16 vCPUs (AMD EPYC).", "a search for a fragment's poses among spectators with the learned potential PET-MAD (143 atoms): 1,060 s on 16 vCPUs (AMD EPYC).", "a search for spectators' places around a held fragment with the learned potential PET-MAD (143 atoms): 213 s on 16 vCPUs (AMD EPYC).", "a run of our DFT code that needed more memory, 3 runs (120 to 143 atoms): 202 to 455 s each on 16 vCPUs (AMD EPYC, Intel Xeon).", "rev-vdW-DF2 single point on a slab in our DFT code, with a search for lower electronic states, 4 runs (120 to 143 atoms): 293 to 1,545 s each on 32 vCPUs (AMD EPYC, Intel Xeon).", "r²SCAN+rVV10 single point on a slab in our DFT code, with a search for lower electronic states, 3 runs (120 to 143 atoms): 423 to 1,505 s each on 16 vCPUs (AMD EPYC, Intel Xeon).", "optB88-vdW single point on a slab in our DFT code, with a search for lower electronic states, 3 runs (120 to 143 atoms): 124 to 231 s each on 16 vCPUs (AMD EPYC, Intel Xeon).", "RPBE single point on a slab in our DFT code, with a search for lower electronic states, 3 runs (120 to 143 atoms): 119 to 359 s each on 16 vCPUs (AMD EPYC, Intel Xeon).", "rev-vdW-DF2 force constants of an adsorbate by finite differences in our DFT code, 4 runs (143 atoms): 1,756 to 5,711 s each on 16 vCPUs (AMD EPYC, Intel Xeon).", "rev-vdW-DF2 relaxation with a molecule's height held in our DFT code, with the learned potential PET-MAD choosing the steps, 2 runs (143 atoms): 679 to 1,702 s each on 16 vCPUs (AMD EPYC, Intel Xeon).", "r²SCAN+rVV10 single point on a slab in our DFT code, with a search for lower electronic states (143 atoms): 725 s on 32 vCPUs (Intel Xeon).", "optB88-vdW single point on a slab in our DFT code, with a search for lower electronic states (143 atoms): 669 s on 32 vCPUs (Intel Xeon).", "RPBE single point on a slab in our DFT code, with a search for lower electronic states (143 atoms): 474 s on 32 vCPUs (Intel Xeon)."]}